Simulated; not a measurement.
{"formula": "RbTbSe2", "space_group": "R-3m", "property": "the gap in a hybrid whose exact exchange follows the crystal's screening at every distance", "method": {"name": "a range-separated dielectric-dependent hybrid, starting from the crystal as relaxed in r²SCAN+rVV10", "program": "dft", "run_in": "DD-RSH-CAM", "in_general": "DD-RSH-CAM (Chen et al., 2018, Phys. Rev. Materials 2, 073803) has full exact exchange at short range, and at long range a share 1/ε∞, by r²SCAN. Elements beyond Ni bring spin–orbit coupling, except beside some lanthanides. Zero-point motion is omitted. On 37 semiconductors without O or Cu, at measured cells, its mean error was 0.16 eV, and plain HSE06's 0.22. Many oxides' gaps are 0.5 to 1 eV too wide. The DFT code gives the permittivity, the screening and the levels. Our own scripts fit the range, and find the band edges, taking levels between the k-mesh's points from a like hybrid of shorter range.", "caveats": ["Our PAW files hold the 4f electrons of Tb in the core, as those of a trivalent ion, so its 4f moments and levels are left out unless a method treats that shell by name."]}, "notes": ["The 4f electrons of Tb are held in the core, so this is the gap between the other bands, and any 4f level inside it is missed. The hybrid's stated error wasn't measured on such crystals.", "The DFT code can't include spin–orbit coupling with that core."], "values": {"band_gap_by_DD-RSH-CAM_in_eV": 3.27, "excess_of_the_least_direct_gap_over_the_band_gap_by_DD-RSH-CAM_in_eV": 0.84, "electronic_permittivity_by_r²SCAN": 5.02, "inverse_range_of_the_screening_in_Å⁻¹": 1.19}, "structure": {"cell": {"a": 4.207, "c": 23.691}, "sites": [["Rb", "3a", 0, 0, 0], ["Tb", "3b", 0, 0, 0.5], ["Se", "6c", 0, 0, 0.2327]], "relaxed_in": "r²SCAN+rVV10", "starting_structure": "a measured one from the Crystallography Open Database"}, "notes_on_the_results": {"notes": ["The DFT code calculated the crystal as relaxed in r²SCAN+rVV10, with no atom moved, and made its orbitals self-consistent in the dielectric-dependent hybrid DD-RSH-CAM. Here its share of exact exchange falls from 100% at short range to 19.9% at long range, and the rest is PBE's. The share is half way down when two electrons are 0.40 Å apart.", "The share at long range is the inverse of the electronic permittivity, which by perturbation theory in r²SCAN is 5.02, the mean of the principal values 4.22, 5.42 and 5.42.", "The inverse range, μ = 1.19 Å⁻¹, is fitted to the screening, as calculated at 500 wavevectors in the random-phase approximation on r²SCAN's bands.", "Band gap in DD-RSH-CAM, without spin–orbit coupling: 3.27 eV, indirect, from Γ to the zone-boundary point k = (0, 0.5, 1). The least direct gap is 4.11 eV, at the zone-boundary point k = (0, 0.5, 1). Here k is in the reciprocal axes of the conventional cell."]}, "run_times": {"this_calculation": ["r²SCAN DFPT permittivity and Born charges with their ground state (4 atoms, 196 k-points, 256-point k-mesh for the field's response in a reduced basis): 2.4 min on 4 vCPUs (AMD EPYC).", "RPA@r²SCAN dielectric matrix at one q-point with its ground state (4 atoms, 4 k-points, 1,087 empty bands, 150 eV screening cutoff): 12 s on 16 vCPUs (Intel Xeon).", "DD-RSH-CAM single point (4 atoms, 100 k-points): 10 s on 16 vCPUs (AMD EPYC).", "DD-RSH-CAM's screened stand-in single point with band energies (4 atoms, 100 k-points, bands at 2 k-points): 30 s on 16 vCPUs (AMD EPYC).", "Together these used 24 vCPU-minutes."]}}